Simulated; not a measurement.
{"formula": "TiS", "space_group": "P-6m2", "property": "barrier to an atom's migration", "of": {"atom": "S", "mechanism": "interstitial", "path": "the easiest that leads in all three directions"}, "method": {"name": "r²SCAN in a supercell, on paths from nudged elastic bands in the learned potential PET-OMat", "program": "The DFT code, with UPET 0.3.1 and ASE 3.30 for the paths"}, "notes": ["The barrier is the least energy, above the lowest form of one isolated interstitial, at which the hops that were found join into one network in three directions. The energy to make the interstitial, its binding to other defects, and zero-point motion are left out.", "The atoms may move in turn, so at the saddle the one that moves farthest needn't be in the bottleneck.", "Within one search, any second potential only recalculates the energies, with no atom moved, and its figures aren't given here.", "The search follows a limited number of forms and hops, and can miss a lower path.", "Fixed settings of the search for hops, unless a run says otherwise: BFGS relaxes the defect's forms to 0.015 eV/Å or for 150 steps, whichever comes first. A band starts with 5 to 9 images between its ends, and has springs of 1 eV/Å² and the improved tangent. FIRE moves it to 0.3 eV/Å or for 25 steps, and then, with its top image climbing and looser limits for the others, to 0.04 eV/Å or for 80 steps. A band that passes a resting place is split there. A top image that hasn't settled is then moved on its own, by BFGS. A hop is given up if its ends relax to other places, if over 0.12 eV/Å is left on its top image, or if an atom jumps over 2.2 Å between images. In a larger cell BFGS relaxes each form and saddle to 0.01 eV/Å or for 110 steps, with a saddle kept from moving along its band. Any band still running 120 minutes into the search is stopped, and so is any relaxation at 180 minutes.", "Fixed settings of DFT's correction of a hop: it takes up to 10 quasi-Newton steps, which start from the potential's force constants and move no atom over 0.2 Å. They end once the next is predicted to change the energy by under 0.02 eV, or 0.06 after the last that is allowed, and that change is added. A saddle whose first forces reach 0.15 eV/Å (rms) is also tested by a step off it, if any step is left."], "caution": "Some of these results are doubtful; see the notes after them.", "values": {"barrier_in_all_three_directions_eV": 2.09, "hops_calculated_in_DFT": [{"between": "form C and form C", "atoms_move_by_Å": [1.94, 1.94], "saddle_above_the_lowest_form_eV": 2.09}, {"between": "form A and form C", "atoms_move_by_Å": [2.48, 1.94], "saddle_above_the_lowest_form_eV": 2.09}, {"between": "form C and form C", "atoms_move_by_Å": [1.94, 1.94], "saddle_above_the_lowest_form_eV": 2.1}, {"between": "form A and form C", "atoms_move_by_Å": [2.48, 1.94], "saddle_above_the_lowest_form_eV": 2.1}], "neighbours_of_the_atom_that_moves_farthest": {"at_the_limiting_saddle": "3 Ti at 2.19 to 2.46 Å and 1 S at 2.03 Å", "nearest_other_atom_there": "S at 2.43 Å", "nearest_Ti_there_had_they_not_moved": "1.87 to 2.48 Å"}, "by_the_learned_potential_alone": {"barrier_in_all_three_directions_without_size_correction_eV": 1.47, "energies_along_the_limiting_hop_without_size_correction_eV": [0.92, 0.98, 1.24, 1.47, 1.28, 1.47, 1.26, 0.98, 0.92], "limiting_hop_bows_by_Å": 0.2}}, "structure": {"cell": {"a": 3.266, "c": 3.212}, "sites": [["Ti", "1a", 0, 0, 0], ["S", "1d", "1/3", "2/3", 0.5]], "relaxed_in": "r²SCAN", "starting_structure": "a calculated one from the Materials Project"}, "ground_state": {"method": "r²SCAN", "program": "dft", "energy_above_hull_meV_per_atom": 0, "magnetic_order": "none"}, "notes_on_the_results": {"notes": ["The supercell has 54 atoms and repeats every 9.6 Å, with the crystal's lattice held. The interstitial is neutral, since the crystal is a metal. PET-MAD was tried first, but didn't reach the saddle of a hop that might decide the barrier.", "The potential's own values and the hops' lengths come from structures that the learned potential PET-OMat relaxed and DFT didn't. The potential was trained on PBE.", "As the potential relaxes it in this supercell, without DFT, the interstitial can rest in several forms. Form A is at (0.67, 0.33, 0.00), with 3 Ti at 2.18 Å and 6 S at 2.63 Å. Form B, which is 0.78 eV higher, is a pair of S atoms 1.91 Å apart, in place of one on a site of S. Form C, which is 0.92 eV higher, is at (0.67, 0.33, 0.36), with 6 Ti at 2.30 to 2.67 Å and 3 S at 2.37 Å.", "The path also needs 2 other kinds of hop, with lower saddles, which this calculation left to the potential.", "The barrier isn't corrected for the strain between the defect and its periodic copies, which is often worth 0.1 eV. The potential's correction, from a cell of 324 atoms (17.0 Å), wasn't applied, since not every form and saddle could be followed into that cell.", "In the potential, and before any correction for the cell's size, the limiting hop has a resting place on the way, 0.20 eV below the saddle.", "On the potential's interstitial and saddle, r²SCAN found forces of 0.18 eV/Å (rms). Relaxing them in r²SCAN moved atoms by up to 0.37 Å. That took 1 step for the interstitial and 3 steps for the saddle.", "The easiest path takes 2.09 eV, by a calculation that rests partly on structures which only the potential PET-MAD relaxed."]}, "run_times": {"this_property": ["The learned potential PET-MAD, relaxations and nudged elastic bands for an interstitial's hops (55 atoms, at least 1 path, minima and saddles relaxed again with 325 atoms): 7.2 min on 16 vCPUs (Intel Xeon).", "The learned potential PET-OMat, relaxations and nudged elastic bands for an interstitial's hops (55 atoms, at least 10 paths, minima and saddles relaxed again with 325 atoms): 17 min on 16 vCPUs (Intel Xeon).", "The learned potential PET-OMat, finite-difference Hessian to precondition DFT's steps, 5 runs (55 atoms): 23 to 40 s each on 4 vCPUs (AMD EPYC), summing to 2.7 min.", "r²SCAN single point, 25 runs (55 atoms, 5×5×5 k-mesh): 32 s to 2.6 min each on 16 vCPUs (AMD EPYC), summing to 57 min.", "Together these used 22 vCPU-hours."]}}